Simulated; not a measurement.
{"series": "Planar faults in fcc Pd", "what_changes": "the fault or slip", "about": "These values are gathered from the members' own records, and the series may have further members that aren't given here. A pair of members is compared in the methods that have both. The methods disagree on it if two put it in opposite orders, each by more than any stated margin, and it's otherwise too close to tell if one is within that margin. Signs are counted likewise. A percentage is null where the mean size is within the margin. Agreement between methods doesn't show that they're right.", "quantities": [{"quantity": "the fault's energy, in mJ/m²", "methods_and_checks": ["r²SCAN relaxed a member in the DFT code, with plane waves and PAW, and any other functional is a single point on that structure, scaled to its own volume but for HSE06 and TASK. Against measured intrinsic faults in eight fcc metals, three of them from compilations, the median error was 7% (11 mJ/m²) in r²SCAN, 9% in PBEsol and 21% in RPBE. Other stackings weren't checked, nor any hcp metal but Co."], "members": [{"member": "coherent twin boundary on (1 1 1)", "r2SCAN": 77.3, "PBEsol": 80.0, "RPBE": 62.0, "LDA": 86.9}, {"member": "extrinsic stacking fault on (1 1 1)", "r2SCAN": 158.0, "PBEsol": 163.0, "RPBE": 126.0, "LDA": 177.0}, {"member": "inclusion of four hexagonally stacked layers on (1 1 1)", "r2SCAN": 338.0, "PBEsol": 355.0, "RPBE": 272.0, "LDA": 387.0}, {"member": "intrinsic stacking fault on (1 1 1)", "r2SCAN": 161.0, "PBEsol": 167.0, "RPBE": 129.0, "LDA": 182.0}, {"member": "twin lamella three spacings thick on (1 1 1)", "r2SCAN": 156.0, "PBEsol": 160.0, "RPBE": 124.0, "LDA": 174.0}], "agreement": {"margin": 2.0, "all methods": {"on_each_member's_sign": {"agree": 5, "disagree": 0}, "on_each_pair's_order": {"agree": 9, "disagree": 0, "too_close_to_tell": 1}}, "PBEsol against r2SCAN": {"on_each_member's_sign": {"agree": 5, "disagree": 0}, "on_each_pair's_order": {"agree": 9, "disagree": 0, "too_close_to_tell": 1}, "mean_difference": 6.94, "mean_absolute_difference_as_percent_of_the_mean_size": 3.9, "mean_absolute_difference_in_changes_between_members_as_percent_of_their_mean_size": 5.8}, "RPBE against r2SCAN": {"on_each_member's_sign": {"agree": 5, "disagree": 0}, "on_each_pair's_order": {"agree": 9, "disagree": 0, "too_close_to_tell": 1}, "mean_difference": -35.5, "mean_absolute_difference_as_percent_of_the_mean_size": 19.9, "mean_absolute_difference_in_changes_between_members_as_percent_of_their_mean_size": 19.3}, "LDA against r2SCAN": {"on_each_member's_sign": {"agree": 5, "disagree": 0}, "on_each_pair's_order": {"agree": 9, "disagree": 0, "too_close_to_tell": 1}, "mean_difference": 23.3, "mean_absolute_difference_as_percent_of_the_mean_size": 13.1, "mean_absolute_difference_in_changes_between_members_as_percent_of_their_mean_size": 15.5}}}]}